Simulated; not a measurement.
{"material": "SnS₂ on ZrS₂, antiparallel", "series": ["One layer on ZrS₂, antiparallel, on a common lattice: the upper layer changes", "SnS₂ on one layer, antiparallel, on a common lattice: the lower layer changes"], "method": "Plane-wave PAW DFT in VASP, with static nuclei and a dipole correction, for a free-standing stack. It's relaxed in r²SCAN+rVV10 at 380 eV and 12×12 k-points, and again in each of rev-vdW-DF2, optB86b-vdW and LDA, on that method's own lattice. The layers are strained to one lattice, at which their tensions cancel, so there is no moiré. HSE06-D3(BJ) gives single points on the r²SCAN+rVV10 structures, at 350 eV and 9×9 k-points. Levels are generalised Kohn–Sham ones, on the mesh and the lines of symmetry, or for HSE06 on its mesh and at the main method's edges and valleys. Spin–orbit coupling is left out unless it's named, and starts with spin were tried in r²SCAN+rVV10. Each layer's type of structure is assumed, and it may never have been made in that form. The whole upper layer is shifted along the cell's long diagonal, and at each shift only its mean place in the plane is held. Each stacking keeps its symmetry, which in the hollows is threefold. Barriers and stresses are read from a Fourier series through those energies and slopes. Real bilayers switch by moving their walls, so the barrier gives no coercive field. The FFT grids are set by hand, so that compared runs share them, and VASP warns wherever one is under its accurate size.", "definitions": "In the eclipsed stacking the facing anions lie over each other, and the hollow ones are a third and two thirds of the cell's long diagonal from it. A stacking's letters are its planes' sites from the bottom, with capitals for the anions and a space between layers. Two layers are parallel if the sites run the same way from the first plane of each to its second. The binding energy is against the layers alone on the same lattice, per area of one interface, and a spacing is between the facing planes of atoms. The potential's step is the electrostatic potential in the vacuum above less that below, and so is positive where the dipole points up. An electron's vacuum level is that much higher below than above. The polarisation is the dipole per area, which is ε₀ times the step. The moved electrons are those that cross the middle of a gap as the layers are put together.", "known_errors": ["Against measurements, r²SCAN+rVV10's mean absolute error, as a share of their mean, is 16% for the steps of BN's and four dichalcogenides' parallel stacks of 2 to 6 layers (chiefly Wang et al., arXiv:2108.07659, and Cao et al., arXiv:2407.20303; 14 values, mostly too low; 18% in changes between like cases, with 13 of 16 the right way; mark met); 2.8% for a BN bilayer's steps up to 1.7 GPa (arXiv:2609.30491; 5 values, mostly too high; 13% in changes between like cases, with 10 of 10 the right way; mark met); 6% for the splittings at K between the layers of WSe₂ (2 values; 36% in changes between like cases, with 1 of 1 the right way; mark met); 7% for bilayers' shear modes (10 values, mostly too low; 29% in changes between like cases, with 4 of 4 the right way; mark met); 6% for their breathing modes (7 values, mostly too low; 48% in changes between like cases, with 5 of 5 the right way; mark met); 51% for a shear wall's width in WS₂ (Weston et al., arXiv:1911.12664, who don't define it; 1 value, too high; mark missed); 0.3% for hexagonal layers' lattice constants, against their bulk crystals' (11 values, mostly too high; 2.2% in changes between like cases, with 53 of 53 the right way; mark met); 1.6% for the distances between layers' middles, against their bulk crystals' (13 values, mostly too high; 3.4% in changes between like cases, with 67 of 67 the right way; mark met). The marks are our own, and were set beforehand.", "Barriers and binding energies weren't checked against measurements. In an early sample of these bilayers, the bridge's energy differs from the RPA's by 6% (40 cases, and 30% at worst) in r²SCAN+rVV10, and by 77% (40 cases, mostly above, and 124% at worst) in HSE06-D3(BJ). Neither the RPA nor HSE06-D3(BJ) has its own spacings, on which that energy depends steeply.", "The LDA has no long-range dispersion. Its binding energies in an early sample of bilayers differ from r²SCAN+rVV10's by 34% (144 cases, mostly below, and 50% at worst).", "In an early sample, Quantum ESPRESSO differs from VASP by 7% (47 cases, mostly below, and at worst −9.9 against +1.9 mV) in the step, and 11% (56 cases, mostly below, and 18% at worst) in the bridge's energy. Each such percentage is the sum of the differences' sizes over the sum of the values'. A later case can differ by more than the sample's worst.", "A Janus layer's own step differs between the codes through Quantum ESPRESSO's potentials, which were made for PBE. In one MoSSe layer its step is 11% under VASP's with PseudoDojo's and 5% over with SG15's, while harder potentials move VASP's by under 2%.", "Band edges and gaps weren't checked against measurements. These methods' gaps, HSE06's included, are usually under a free layer's quasiparticle gap."], "layers_from_the_bottom": [{"layer": "ZrS₂", "structure": "octahedral (T)", "r²SCAN+rVV10": {"own_lattice_constant_A": 3.677, "strain_percent": -0.3, "size_of_its_own_step_V": 0.0}}, {"layer": "SnS₂", "structure": "octahedral (T)", "r²SCAN+rVV10": {"own_lattice_constant_A": 3.655, "strain_percent": 0.29, "size_of_its_own_step_V": 0.0}}], "symmetry": "The two hollow stackings aren't related by symmetry, so they can differ in energy, and their dipoles needn't be opposite.", "lattice_constant_A": {"r²SCAN+rVV10": 3.666, "rev-vdW-DF2": 3.667, "optB86b-vdW": 3.662, "LDA": 3.613}, "binding_energy_in_the_lower_hollow_meV_per_A2": {"r²SCAN+rVV10": 16.29, "LDA": 11.92}, "stackings": {"first hollow": {"sites": "AbC AcB", "spacing_A": {"r²SCAN+rVV10": 3.03, "rev-vdW-DF2": 2.933, "optB86b-vdW": 2.943, "LDA": 2.774}, "potential's_step_mV": {"r²SCAN+rVV10": 31.9, "rev-vdW-DF2": 30.4, "optB86b-vdW": 35.5, "LDA": 58.3, "HSE06-D3(BJ)": 11.8}, "upward_force_left_on_the_upper_layer_eV_per_A_per_cell": {"HSE06-D3(BJ)": -0.095}, "electrons_moved_up_1e12_per_cm2": {"r²SCAN+rVV10": [-0.38]}, "shear_mode_of_rigid_layers_per_cm": {"r²SCAN+rVV10": 19.1, "rev-vdW-DF2": 19.7, "optB86b-vdW": 19.6, "LDA": 21.5}, "breathing_mode_of_rigid_layers_per_cm": {"r²SCAN+rVV10": 36.1, "rev-vdW-DF2": 37.5, "optB86b-vdW": 37.1, "LDA": 40.9}, "gap_eV": {"r²SCAN+rVV10": 1.498, "rev-vdW-DF2": 1.136, "rev-vdW-DF2 with spin–orbit coupling": 1.094, "optB86b-vdW": 1.137, "LDA": 0.973, "HSE06": 1.986}, "valence_and_conduction_edges_against_the_vacuum_above_eV": {"r²SCAN+rVV10": [-6.772, -5.274], "rev-vdW-DF2": [-6.597, -5.461], "rev-vdW-DF2 with spin–orbit coupling": [-6.554, -5.459], "optB86b-vdW": [-6.553, -5.416], "LDA": [-6.477, -5.504], "HSE06": [-7.089, -5.103]}, "their_places": {"r²SCAN+rVV10": ["Γ, with 99% and 1% on the layers from the bottom", "M, with 99% and 1% on the layers from the bottom"], "rev-vdW-DF2 with spin–orbit coupling": ["Γ, with 99% and 1% on the layers from the bottom", "M, with 59% and 41% on the layers from the bottom"], "HSE06": ["Γ, with 99% and 1% on the layers from the bottom", "M, with 99% and 1% on the layers from the bottom"]}}, "second hollow": {"sites": "AbC BaC", "energy_over_the_first_hollow_meV_per_cell": {"r²SCAN+rVV10": 11.91, "optB86b-vdW": 13.6, "LDA": 22.2, "HSE06-D3(BJ)": 16.0}, "spacing_A": {"r²SCAN+rVV10": 3.104, "rev-vdW-DF2": 3.013, "optB86b-vdW": 3.021, "LDA": 2.887}, "potential's_step_mV": {"r²SCAN+rVV10": -25.9, "rev-vdW-DF2": -50.2, "optB86b-vdW": -44.3, "LDA": -51.4, "HSE06-D3(BJ)": -29.7}, "upward_force_left_on_the_upper_layer_eV_per_A_per_cell": {"HSE06-D3(BJ)": -0.093}, "electrons_moved_up_1e12_per_cm2": {"r²SCAN+rVV10": [0.95]}, "shear_mode_of_rigid_layers_per_cm": {"r²SCAN+rVV10": 15.3, "rev-vdW-DF2": 15.3, "optB86b-vdW": 15.4, "LDA": 14.6}, "breathing_mode_of_rigid_layers_per_cm": {"r²SCAN+rVV10": 34.7, "rev-vdW-DF2": 35.7, "optB86b-vdW": 35.6, "LDA": 36.6}, "gap_eV": {"r²SCAN+rVV10": 1.42, "rev-vdW-DF2": 1.046, "rev-vdW-DF2 with spin–orbit coupling": 1.004, "optB86b-vdW": 1.049, "LDA": 0.877, "HSE06": 1.915}, "valence_and_conduction_edges_against_the_vacuum_above_eV": {"r²SCAN+rVV10": [-6.816, -5.396], "rev-vdW-DF2": [-6.66, -5.614], "rev-vdW-DF2 with spin–orbit coupling": [-6.617, -5.613], "optB86b-vdW": [-6.616, -5.567], "LDA": [-6.561, -5.683], "HSE06": [-7.12, -5.205]}, "their_places": {"r²SCAN+rVV10": ["Γ, with 100% and 0% on the layers from the bottom", "M, with 77% and 23% on the layers from the bottom"], "rev-vdW-DF2 with spin–orbit coupling": ["Γ, with 99% and 1% on the layers from the bottom", "M, with 71% and 29% on the layers from the bottom"], "HSE06": ["Γ, with 99% and 1% on the layers from the bottom", "M, with 80% and 20% on the layers from the bottom"]}}, "bridge": {"sites": "midway between the hollows", "energy_over_the_first_hollow_meV_per_cell": {"r²SCAN+rVV10": 19.65, "LDA": 25.51, "HSE06-D3(BJ)": 28.89}, "spacing_A": {"r²SCAN+rVV10": 3.166, "LDA": 2.933}, "potential's_step_mV": {"r²SCAN+rVV10": 23.7, "LDA": 35.7, "HSE06-D3(BJ)": 9.5}, "upward_force_left_on_the_upper_layer_eV_per_A_per_cell": {"HSE06-D3(BJ)": -0.091}}, "eclipsed": {"sites": "AbC CbA", "energy_over_the_first_hollow_meV_per_cell": {"r²SCAN+rVV10": 73.43, "optB86b-vdW": 76.19, "LDA": 72.76, "HSE06-D3(BJ)": 111.19}, "spacing_A": {"r²SCAN+rVV10": 3.645, "rev-vdW-DF2": 3.539, "optB86b-vdW": 3.541, "LDA": 3.439}, "potential's_step_mV": {"r²SCAN+rVV10": 85.2, "rev-vdW-DF2": 96.9, "optB86b-vdW": 98.4, "LDA": 139.5, "HSE06-D3(BJ)": 63.5}, "upward_force_left_on_the_upper_layer_eV_per_A_per_cell": {"HSE06-D3(BJ)": -0.077}}}, "sliding_between_the_hollows": {"change_in_the_step_from_the_first_to_the_second_mV": {"r²SCAN+rVV10": -57.7, "rev-vdW-DF2": -80.7, "optB86b-vdW": -79.8, "LDA": -109.7, "HSE06-D3(BJ)": -41.5}, "half_the_change_in_polarisation_pC_per_m": {"r²SCAN+rVV10": 0.256, "rev-vdW-DF2": 0.357, "optB86b-vdW": 0.353, "LDA": 0.485, "HSE06-D3(BJ)": 0.184}, "methods_agree_on_that_change's_sign": "yes", "methods_agree_on_the_lower_hollow": "yes", "barrier_from_the_lower_hollow_meV_per_cell": {"r²SCAN+rVV10": 20.14, "LDA": 27.3}, "barrier_from_the_lower_hollow_meV_per_A2": {"r²SCAN+rVV10": 1.731, "LDA": 2.415}, "barrier_from_the_higher_hollow_meV_per_cell": {"r²SCAN+rVV10": 8.23, "LDA": 5.1}, "largest_shear_stress_out_of_the_lower_hollow_MPa": {"r²SCAN+rVV10": 373.0, "optB86b-vdW": 393.0, "LDA": 489.0}}, "r²SCAN+rVV10_along_the_long_diagonal": {"shift_from_the_eclipsed_stacking_A": [0.0, 1.058, 2.116, 2.646, 3.175, 3.704, 4.233, 5.291], "energy_meV_per_cell": [73.43, 46.92, 0.0, 10.0, 19.65, 17.44, 11.91, 48.52], "spacing_A": [3.645, 3.389, 3.03, 3.094, 3.166, 3.15, 3.104, 3.402], "potential's_step_mV": [85.2, 71.7, 31.9, 35.2, 23.7, -5.4, -25.9, 55.1]}, "r²SCAN+rVV10_structure_in_the_first_hollow": {"cell_A": [[3.1747, -1.8329, 0.0], [3.1747, 1.8329, 0.0], [0.0, 0.0, 24.0]], "fractional_positions": {"S": "0.0000 0.0000 0.3156; 0.6667 0.6667 0.4362; 0.0000 0.0000 0.5624; 0.3333 0.3333 0.6844", "Zr": "0.3333 0.3333 0.3759", "Sn": "0.6667 0.6667 0.6234"}}, "run_times": ["r²SCAN+rVV10 relaxation in VASP, 15 runs (3 to 6 atoms): 51 to 564 s each on 8 vCPUs (AMD EPYC, Intel Xeon).", "r²SCAN+rVV10 relaxation in VASP, 6 runs (6 atoms): 361 to 513 s each on 16 vCPUs (AMD EPYC, Intel Xeon).", "r²SCAN+rVV10 single point and bands in VASP, 2 runs (6 atoms): 285 to 321 s each on 16 vCPUs (AMD EPYC).", "r²SCAN+rVV10 single points in VASP, 2 runs (6 atoms): 724 to 748 s each on 8 vCPUs (AMD EPYC).", "rev-vdW-DF2 relaxation in VASP, 18 runs (3 to 6 atoms): 22 to 436 s each on 8 vCPUs (AMD EPYC, Intel Xeon).", "rev-vdW-DF2 single point and bands in VASP, 2 runs (6 atoms): 117 to 235 s each on 8 vCPUs (AMD EPYC, Intel Xeon).", "rev-vdW-DF2 single point and bands with spin–orbit coupling in VASP, 2 runs (6 atoms): 620 to 701 s each on 16 vCPUs (AMD EPYC).", "rev-vdW-DF2 single points in VASP, 2 runs (6 atoms): 193 to 318 s each on 8 vCPUs (AMD EPYC).", "optB86b-vdW relaxation in VASP, 18 runs (3 to 6 atoms): 22 to 362 s each on 8 vCPUs (AMD EPYC, Intel Xeon).", "optB86b-vdW single point and bands in VASP, 2 runs (6 atoms): 106 to 112 s each on 8 vCPUs (Intel Xeon).", "optB86b-vdW single points in VASP, 2 runs (6 atoms): 319 to 340 s each on 8 vCPUs (AMD EPYC).", "LDA relaxation in VASP, 18 runs (3 to 6 atoms): 10 to 591 s each on 8 vCPUs (AMD EPYC, Intel Xeon).", "LDA single point and bands in VASP, 2 runs (6 atoms): 101 to 127 s each on 8 vCPUs (AMD EPYC).", "LDA single points in VASP, 2 runs (6 atoms): 162 to 201 s each on 8 vCPUs (Intel Xeon).", "HSE06-D3(BJ) single point in VASP, 4 runs (6 atoms): 1,022 to 2,257 s each on 32 vCPUs (AMD EPYC).", "r²SCAN+rVV10 single points with spin in VASP, 2 runs (6 atoms): 271 to 408 s each on 8 vCPUs (AMD EPYC).", "r²SCAN+rVV10 single points of the layers, together and alone, in VASP, 2 runs (6 atoms): 165 to 286 s each on 8 vCPUs (AMD EPYC, Intel Xeon)."]}